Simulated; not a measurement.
{"formula": "SrNi4Sn2", "space_group": "I4/mcm", "property": "phonon-limited electrical resistivity", "method": {"name": "An attempt at harmonic phonons and their coupling to the electrons by linear response in r²SCAN, without spin–orbit coupling", "program": "dft", "known_error": "In our tests, several metals that have been made had an imaginary phonon in PBEsol, and of the 48 that didn't, three had one in r²SCAN."}, "structure": {"cell": {"a": 7.839, "c": 7.718}, "sites": [["Sr", "4a", 0, 0, 0.25], ["Ni", "16l", 0.1345, 0.6345, 0.1615], ["Sn", "8h", 0.3392, 0.8392, 0]], "relaxed_in": "r²SCAN", "starting_structure": "a calculated one from the Materials Project"}, "values": {"resistivity_300K_microohm_cm": null}, "ground_state": {"method": "r²SCAN", "program": "dft", "energy_above_hull_meV_per_atom": 17, "magnetic_order": "none"}, "notes_on_the_results": {"notes": ["No value is given. In r²SCAN it has an imaginary harmonic phonon, of 4.1i meV at q = (1, 0, 0) in the reciprocal axes of the cell that is given. The crystal may distort, or be held by its atoms' own motion, or the functional may be wrong. A mode this small can also come from too few k-points. In that phonon, Ni has 74% of the atoms' mean square displacement and Sn 26%. That displacement is 99% in the plane of a and b. Of the mean square motion between Ni and its nearest neighbours (Sn and Ni), nearly all is across the bonds."]}, "run_times": {"this_property": ["r²SCAN single point, 2 runs (14 atoms): 19 s (32 k-points) and 41 s (8×8×8 k-mesh) on 4 vCPUs (Intel Xeon).", "r²SCAN relaxation (14 atoms, 192 k-points, 2 steps): 8 s on 16 vCPUs (Intel Xeon).", "r²SCAN DFPT electron–phonon coupling with its ground state, Boltzmann resistivity and Eliashberg equations, stopped early after an imaginary phonon (14 atoms, 108 k-points, 4-point q-mesh): 2.3 min on 60 vCPUs (Intel Xeon).", "Together these used 2.4 vCPU-hours."]}}